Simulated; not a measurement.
{"formula": "MgTi5Co4", "space_group": "P4/mmm", "property": "Bader charges", "method": {"name": "r²SCAN, with Bader's analysis of the density", "program": "our DFT code", "known_error": "In our tests on over 100 crystals, our DFT code's and VASP's mean charges of an element differed by 0.01 e in the median, and by about 0.3 e at most, in perchlorates, where our DFT code's match a calculation with all the electrons."}, "notes": ["Sites are numbered by element in the order of the structure's list, and are given only where an element's atoms differ by 0.05 e or more.", "A Bader charge is not an oxidation state: in a salt it's usually smaller, and in an alloy it also counts how the atoms share the space.", "Our own script averages the atoms' charges, and gives any maximum of the density on a bond between two like atoms of a non-metal or metalloid to those atoms.", "Electrons between the atoms, as in an electride, count as an atom's unless the density has a maximum there.", "The remaining notes are on the crystal's structure and ground state.", "r²SCAN puts the magnetic metals Cr, Fe and Co too low in energy beside many of their compounds, so one that has been made can seem unstable, most of all where that element is among its competing phases.", "r²SCAN can give a metal moments that are too large, or that the real one lacks, and can choose the wrong order."], "caution": "The crystal's structure or ground state is in some doubt; see the notes after the results.", "structure": {"cell": {"a": 2.98, "c": 16.439}, "sites": [["Mg", "1a", 0, 0, 0], ["Ti", "1d", 0.5, 0.5, 0.5], ["Ti", "2h", 0.5, 0.5, 0.1358], ["Ti", "2h", 0.5, 0.5, 0.318], ["Co", "2g", 0, 0, 0.2291], ["Co", "2g", 0, 0, 0.4092]], "relaxed_in": "r²SCAN", "starting_structure": "a calculated one from the Alexandria database"}, "values": {"mean_charges_e": {"Mg": 1.26, "Ti": 0.88, "Co": -1.41}, "charges_of_unlike_sites_e": {"Ti1": 1.32, "Ti2": 0.22, "Ti3": 1.32, "Co1": -1.51, "Co2": -1.32}, "mean_basin_volumes_Å3": {"Mg": 8.2, "Ti": 13.6, "Co": 17.5}}, "ground_state": {"method": "r²SCAN", "program": "our DFT code", "energy_above_hull_meV_per_atom": 56, "magnetic_order": "antiferromagnetic", "kind_of_order_is_decided_in_this_method": false}, "notes_on_the_results": {"notes": ["The remaining notes are on the crystal's structure and ground state.", "The magnetic order is undecided, since the lowest states are too close to rank with confidence."]}, "run_times": {"this_property": ["Our DFT code, r²SCAN single point with Bader charges (20 atoms, 288 k-points, spin-polarised): 89 s on 16 vCPUs (Intel Xeon)."]}}